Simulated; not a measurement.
{"formula": "NpAl2", "space_group": "Fd-3m", "property": "electric field gradients and quadrupole couplings", "method": {"name": "r²SCAN", "program": "dft", "known_error": "In our tests on 74 crystals, none a known magnet or with a U, 83 quadrupole couplings lay typically 10% from the measured ones, but small ones can be far off, and in four salts with nearly degenerate d orbitals Fe's Mössbauer splittings were mostly 1.6 to 3 times too large."}, "notes": ["The gradients are for atoms at rest. Vzz is the tensor's principal value of largest size. A coupling is the size of eQVzz/h, for the isotope's tabulated quadrupole moment Q (Stone, IAEA, INDC(NDS)-0833, 2021).", "Spin–orbit coupling is left out, which can move the gradients at and beside Np. In our tests it moved some heavy elements' by next to nothing, and Bi's in Bi₂Se₃ by over half.", "The remaining notes are on the crystal's structure and ground state.", "A partly filled 5f shell has several states in r²SCAN, and a calculation can end in one that is up to 0.1 eV per atom above the lowest, with another gap and another ranking of the magnetic orders. In our tests, r²SCAN's volumes for metals with moments on uranium, plutonium or americium ran from 6% too small to 15% too large.", "The ground state's moments on neptunium are the spins alone, without the orbital moments that spin–orbit coupling brings. The real moments on neptunium, and their order, may be quite different, and in many such metals they vanish.", "DFT can miss strong correlation in the 5f bands of neptunium, so the real states at the Fermi level may be quite different.", "r²SCAN can give a metal moments that are too large, or that the real one lacks, and can choose the wrong order."], "caution": "Some of these results are doubtful; see the notes after them.", "structure": {"origin_choice": 2, "cell": {"a": 7.857}, "sites": [["Np", "8a", 0.125, 0.125, 0.125], ["Al", "16d", 0.5, 0.5, 0.5]], "relaxed_in": "r²SCAN", "starting_structure": "a calculated one from the Materials Project"}, "values": {"sites": {"Np": {"Vzz_1e21_V_per_m2": null}, "Al": {"Vzz_1e21_V_per_m2": 1.23, "asymmetry": 0.0, "Vzz_axis": "along ⟨111⟩", "isotope": "27Al", "quadrupole_coupling_size_MHz": 4.36, "highest_NQR_line_MHz": 1.31}}}, "ground_state": {"method": "r²SCAN", "program": "dft", "energy_above_hull_meV_per_atom": 0, "magnetic_order": "antiferromagnetic"}, "notes_on_the_results": {"notes": ["In 10²¹ V/m², Vzz comes out as +3.84 (asymmetry 0.94) at Np. That isn't given as a value, since the f shell may be partly filled, and this calculation can't be relied on for which of its orbitals are filled.", "Among the atoms of Al, Vzz lies along 4 different directions.", "By Löwdin's projections, Al's p orbital along the axis of Vzz holds 0.64 electrons, and the two across it 0.74 each on average. These counts move charge from anions to cations, so they compare only between sites with like neighbours, and to about 0.03 electron. In our tests an imbalance of under 0.2 electron followed the gradient poorly.", "The gradients are those of the magnetic state, whose order, uneven filling of the orbitals or slight distortion can give a site a gradient or an asymmetry that the structure's symmetry forbids. Where it makes a site's atoms differ, the largest is given. Vzz runs from +1.17 to +1.23 at Al. An NQR line leaves out the hyperfine field of that order, which would split it.", "Where the asymmetry is near 1, Vzz's sign and axis say little.", "The remaining notes are on the crystal's structure and ground state.", "In its magnetic order, a distortion shifts atoms by up to 0.04 Å, which is averaged out in the structure that is given."]}, "run_times": {"this_property": ["r²SCAN single point with electric field gradients, 2 runs (12 atoms, spin-polarised): 52 s (392 k-points) and 76 s (768 k-points) on 16 vCPUs (AMD EPYC).", "r²SCAN single point (12 atoms, 392 k-points, spin-polarised): 51 s on 16 vCPUs (AMD EPYC).", "Together these used 48 vCPU-minutes."]}}